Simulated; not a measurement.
{"formula": "C4H8Br2N4", "space_group": "P2_1/c", "property": "band gap", "method": {"name": "HSE06, without phonons or spin–orbit coupling, but for the values that name the coupling", "program": "dft", "known_error": "In our tests on crystals of molecules or rare-gas atoms, HSE06's gap was 2 to 4.6 eV narrower than our G₀W₀'s and 3.8 narrower than one measured band gap, though 0.3 above one edge of absorption."}, "notes": ["Coordinates of k are in the reciprocal axes of the conventional cell."], "structure": {"cell": {"a": 11.517, "b": 5.485, "c": 15.235, "beta": 121.37}, "sites": [["C", "4e", 0.0012, 0.242, 0.1256], ["C", "4e", 0.1477, 0.1939, 0.2061], ["C", "4e", 0.3068, 0.0535, 0.6797], ["C", "4e", 0.3509, 0.174, 0.0974], ["H", "4e", 0.0287, 0.6679, 0.4496], ["H", "4e", 0.0666, 0.6765, 0.3497], ["H", "4e", 0.1607, 0.0016, 0.2282], ["H", "4e", 0.1818, 0.1963, 0.775], ["H", "4e", 0.3069, 0.6091, 0.2196], ["H", "4e", 0.3937, 0.0927, 0.0558], ["H", "4e", 0.4137, 0.6592, 0.0597], ["H", "4e", 0.4578, -0.0198, 0.3675], ["N", "4e", 0.24, 0.2427, 0.1698], ["N", "4e", 0.2666, 0.0689, 0.1189], ["N", "4e", 0.378, 0.0928, 0.6344], ["N", "4e", 0.4656, 0.5795, 0.1315], ["Br", "4e", 0.0381, 0.0931, 0.3974], ["Br", "4e", 0.3244, 0.6912, 0.3919]], "relaxed_in": "r²SCAN+rVV10", "starting_structure": "a measured one from the Crystallography Open Database"}, "values": {"band_gap_eV": 4.83, "gap_type": "indirect", "valence_top_at": "Γ", "conduction_bottom_at": "zone-boundary point k = (0, 0.5, 0)", "least_direct_gap_eV": 4.9, "least_direct_gap_at": "zone-boundary point k = (0, 0.5, 0)", "band_gap_with_spin_orbit_eV": 4.75}, "ground_state": {"method": "r²SCAN+rVV10", "program": "dft", "energy_above_hull_meV_per_atom": 334, "band_gap_eV": 3.91, "magnetic_order": "none"}, "notes_on_the_results": {"notes": ["The gap with spin–orbit coupling is HSE06's, less the 0.08 eV that the coupling takes from the gap in r²SCAN on this structure."]}, "run_times": {"this_property": ["HSE06 single point with band energies (72 atoms, 8 k-points, bands at 4 k-points): 50 s on 32 vCPUs (Intel Xeon).", "r²SCAN single point, 2 runs (72 atoms): 6 s (12 k-points) and 11 s (48 k-points) on 16 vCPUs (AMD EPYC).", "r²SCAN single point with band energies, 3 runs (72 atoms, 12 k-points): from 27 s (bands at 10 k-points) to 53 s (bands at 48 k-points) on 16 vCPUs (Intel Xeon), summing to 1.8 min.", "r²SCAN+SOC single point with band energies (72 atoms, 12 k-points, with a search for the band edges over many further k-points): 3.0 min on 16 vCPUs (Intel Xeon).", "Together these used 1.8 vCPU-hours.", "Of these, the runs added for a study of the band edges with spin–orbit coupling (methods run: r²SCAN, r²SCAN+SOC) used 82 vCPU-minutes.", "A calculation may also rest on runs that weren't added for it."]}}